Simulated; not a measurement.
{"formula": "CaGaTeO6", "space_group": "P-31c", "property": "magnetic ground state among collinear orders", "method": {"name": "r²SCAN", "program": "dft", "known_error": "On oxides and halides that come out as metals without a U in our tests, it told rightly whether a magnet has a net moment or is an antiferromagnet in 25 of 44, and gave moments to 32 of 38 that have no magnetic order. Its competing phases and elements may have used any of our builds. Put on one zero, their energies agreed within 0.13 meV per atom in nine of ten, but about one magnetic run in fifty ended in another state."}, "notes": ["The moments are spins alone, and a site's is that within a sphere whose radius is about 0.4 of its atom's shortest bond.", "The values with spin–orbit coupling rest on a further run, with no atom moved and the spins started along c. All the others leave it out.", "Without a U, r²SCAN can turn an insulating oxide or halide with moments into a metal.", "r²SCAN can give a metal moments that are too large, or that the real one lacks, and can choose the wrong order."], "caution": "Some of these results are doubtful; see the notes after them.", "values": {"magnetic_order": "ferromagnetic", "kind_of_order_is_decided_in_this_method": true, "net_moment_μB_per_formula_unit": 1.0, "magnetisation_T": 0.1, "site_moments_μB": {"O": 0.16}, "spin_polarisation_at_fermi_level_percent": -100, "whole_band_gap_of_the_insulating_spin_eV": 4.41, "with_spin_orbit": {"sizes_of_spin_moments_μB": {"O": 0.16}, "net_spin_moment_μB_per_formula_unit": 1.0}, "without_it_on_the_same_k_points": {"sizes_of_spin_moments_μB": {"O": 0.16}, "net_spin_moment_μB_per_formula_unit": 1.0}, "list_of_orders": [{"order": "parallel spins", "energy_meV_per_magnetic_atom": 0}, {"order": "no moments", "energy_meV_per_magnetic_atom": 19.1}]}, "structure": {"cell": {"a": 5.159, "c": 9.937}, "sites": [["Ca", "2b", 0, 0, 0], ["Ga", "2c", "1/3", "2/3", 0.25], ["Te", "2d", "2/3", "1/3", 0.25], ["O", "12i", 0.0088, 0.3713, 0.6431]], "relaxed_in": "r²SCAN", "starting_structure": "a calculated one from the Alexandria database"}, "ground_state": {"method": "r²SCAN", "program": "dft", "energy_above_hull_meV_per_atom": 129}, "notes_on_the_results": {"notes": ["By their coarse meshes of k-points, the list's energies can be several meV off.", "The polarisation is averaged over about 0.1 eV, and is negative since it favours the minority spin.", "This is the lowest state found from seven collinear starts. The list's distances and energies, per O, are from rougher runs with fewer k-points, on the structure relaxed from parallel spins. With the full k-points, and relaxed only where that promised a gain, the best other state lies 19.1 meV per O higher.", "It is a half-metal, with its gap in the majority spin."]}}